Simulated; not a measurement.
{"formula": "KGd2CuSe4", "space_group": "Cmcm", "property": "refractive index and optical absorption", "method": {"name": "r²SCAN+rVV10 by independent particles, moved to HSE06's gap, without excitons, local fields, phonons or spin–orbit coupling", "program": "dft", "known_error": "We have no test on magnets, and in our tests on 54 other crystals with direct gaps over 1.2 eV, it missed the refractive index measured below the gap by 3% on average."}, "notes": ["In a magnet one shift for all transitions is crude, and those within an ion's own shell, which colour many such crystals, are missing. r²SCAN+rVV10 misplaces the f levels of Gd, so the transitions from or to them are unreliable.", "The onsets share the error of HSE06's gap. In our tests on 80 compounds of Cu or Ag, HSE06 missed the measured gap by 0.35 eV on average, and was usually too narrow.", "Coordinates of k are in the reciprocal axes of the conventional cell.", "The remaining notes are on the crystal's structure and ground state.", "r²SCAN+rVV10 can choose the wrong magnetic order, or give one to a crystal that really has none."], "caution": "Some of these results are doubtful; see the notes after them.", "values": {"refractive_index_at_long_wavelengths": 2.53, "electronic_permittivity": 6.42, "refractive_index_at_589_nm": 2.8, "refractive_index_at_589_nm_by_polarisation": {"along a": 2.81, "along b": 2.74, "along c": 2.86}, "birefringence_at_long_wavelengths": 0.125, "birefringence_at_589_nm": 0.119, "abbe_number": null, "onset_of_direct_absorption_at_1_per_μm_eV": 2.09, "onset_above_band_gap_eV": 0.43, "onset_of_direct_absorption_at_10_per_μm_eV": 2.98, "direct_absorption_at_589_nm_per_μm": 1.1, "efficiency_of_an_ideal_solar_cell_0.5_μm_thick_by_direct_absorption_percent": 14.0}, "structure": {"cell": {"a": 4.115, "b": 13.994, "c": 14.285}, "sites": [["K", "4c", 0, 0.1108, 0.25], ["Gd", "8f", 0, 0.3652, 0.0639], ["Cu", "4c", 0, 0.8402, 0.25], ["Se", "4a", 0, 0, 0], ["Se", "4c", 0, 0.4357, 0.25], ["Se", "8f", 0, 0.2664, 0.6143]], "relaxed_in": "r²SCAN+rVV10", "starting_structure": "a calculated one from the Materials Project"}, "ground_state": {"method": "r²SCAN+rVV10", "program": "dft", "energy_above_hull_meV_per_atom": 0, "magnetic_order": "antiferromagnetic"}, "notes_on_the_results": {"notes": ["Every transition is moved up by 0.67 eV, which makes the least direct gap 1.86 eV, as in HSE06. The band gap in HSE06 is 1.66 eV, and without phonons nothing is absorbed between the two.", "The transition across r²SCAN+rVV10's least direct gap, at the zone-boundary point k = (0, 1, 0), is forbidden or nearly so: its Kane energy 2|p|²/m is under 0.01 eV. The first transition at that point whose mean Kane energy is 1 eV or more lies 1.35 eV higher.", "Some polarisation reaches 1 per μm at 2.07 eV, and each has done so by 2.18 eV. But they don't all reach it at once until 2.34 eV. By axis, it is first reached at 2.18 eV along a, 2.08 eV along b and 2.07 eV along c.", "Up to 9 eV, the mean ε₂, smoothed, has peaks of 8.8 at 4.0 eV, 6.6 at 4.9 eV and 6.8 at 6.0 eV.", "Light of 589 nm lies above the direct gap, so the index there is the real part of a complex one, which we haven't tested and which can change fast with the wavelength. The mean index rises by 0.1918 from 656 to 486 nm, for an Abbe number of 9.4, which doesn't count, since the crystal absorbs at or near those wavelengths.", "Sunlight (AM1.5G) offers 23.7 mA/cm² above the band gap of 1.66 eV, of which a film 500 nm thick on a mirror, with no reflection at its front, absorbs 11.3 by direct transitions. With only the radiative loss of a perfect absorber with that gap, a film's efficiency would be 14.0%.", "The remaining notes are on the crystal's structure and ground state.", "At its size, the gap in r²SCAN+rVV10 is typically 20 to 40% too narrow, by our tests, and can be under half the real one."]}, "run_times": {"this_property": ["HSE06 single point with band energies (16 atoms, 24 k-points, bands at 2 k-points, spin-polarised): 2.3 min on 16 vCPUs (AMD EPYC).", "r²SCAN+rVV10 single point with independent-particle optics, 2 runs (16 atoms, 96 k-points, spin-polarised): 3.0 min (1 k-point for the optics, 73 empty bands) and 21 min (123 empty bands) on 16 vCPUs (AMD EPYC).", "Together these used 7.1 vCPU-hours."]}}